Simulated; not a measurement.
{"formula": "La4Cu4O4SeS3", "space_group": "P4mm", "property": "relaxed structure and formation energy", "method": {"name": "r²SCAN", "program": "dft", "known_error": "On compounds other than oxides and halides in our tests, it missed measured formation enthalpies by 0.06 eV per atom and volumes by 1.6% on average. Its competing phases and elements may have used any of our builds. Put on one zero, their energies agreed within 0.13 meV per atom in nine of ten, but about one magnetic run in fifty ended in another state."}, "notes": ["A learned potential took the relaxation's first steps, and DFT finished it. No distortion of lower symmetry was looked for, except any that an order of spins or orbitals brings, so the crystal may be unstable against one.", "The hull is built from a list of measured and predicted phases of these elements, in the same method. Most of those were relaxed by a learned potential and then loosely by DFT, which in a few left the potential's cell as it was.", "In our tests the cohesive energies of 22 transition metals missed by 0.4 eV per atom on average, and a compound carries its elements' errors in proportion.", "A label such as La1 counts that element's sites, in the structure's order.", "Our list of phases has no other structure of this formula, so none was compared.", "The relaxed crystal is itself among the listed phases, one from the Materials Project.", "r²SCAN binds monovalent Cu in oxides too weakly against divalent Cu and the metal, by about 0.1 eV for each Cu atom in our test against measurement. So it makes Cu₂O unstable against CuO and Cu, though the real one is stable.", "r²SCAN puts Cu's and Ag's filled d levels too high, so such a compound's gap is typically 0.6 to 1.1 eV too narrow, and can close."], "caution": "Some of these results are doubtful; see the notes after them.", "values": {"formation_energy_eV_per_atom": -2.256, "energy_above_hull_meV_per_atom": 1, "cohesive_energy_eV_per_atom": 5.63, "band_gap_eV": 1.91, "density_g_per_cm3": 6.32, "volume_Å3_per_atom": 17.22, "magnetic_order": "none", "dimensions_of_bonding": 3, "is_polar": true, "nearest_neighbours_Å": {"La–O": 2.36, "Cu–S": 2.4, "Cu–Se": 2.54}, "neighbours": {"La1 and La2": "4 O at 2.36 to 2.37 Å and 4 S at 3.27 to 3.28 Å", "La3": "4 O at 2.36 Å, 2 S at 3.28 Å and 2 Se at 3.30 Å", "Cu": "3 S at 2.40 Å, 1 Se at 2.54 Å and 4 Cu (2 at 2.68 and 2 at 2.98 Å) [CuS₃Se tetrahedron, angles 106 to 113°]", "O": "4 La (3 at 2.36 and 1 at 2.37 Å)", "Se": "4 Cu at 2.54 Å and 4 La at 3.30 Å", "S1 and S2": "4 Cu at 2.40 Å and 4 La at 3.27 to 3.28 Å"}, "shortest_distances_of_other_pairs_Å": {"La–Cu": 3.53, "La–La": 3.78}, "lowest_mixture_of_other_formulas": [{"formula": "LaCuOS", "space_group": "P4/nmm", "share_of_atoms": 0.667, "formation_energy_eV_per_atom": -2.268, "structure_is_from": "the Materials Project"}, {"formula": "La4Cu4O4Se3S", "space_group": "P4mm", "share_of_atoms": 0.333, "formation_energy_eV_per_atom": -2.234, "structure_is_from": "the Materials Project"}], "energy_above_that_mixture_meV_per_atom": 1}, "structure": {"cell": {"a": 5.662, "c": 8.597}, "sites": [["La", "1a", 0, 0, -0.0023], ["La", "1b", 0.5, 0.5, 0], ["La", "2c", 0.5, 0, 0.2916], ["Cu", "4d", 0.263, 0.263, 0.6541], ["O", "4d", 0.2499, 0.2499, 0.1451], ["Se", "1a", 0, 0, 0.4892], ["S", "1b", 0.5, 0.5, 0.4838], ["S", "2c", 0.5, 0, 0.8068]], "relaxed_in": "r²SCAN", "before_relaxation": {"source": "a calculated one from the Materials Project", "space_group": "P4mm", "cell": {"a": 5.677, "c": 8.59}, "sites": [["La", "1a", 0, 0, 0], ["La", "1b", 0.5, 0.5, 0], ["La", "2c", 0.5, 0, 0.292], ["Cu", "4d", 0.2515, 0.2515, 0.6475], ["O", "4d", 0.2502, 0.2502, 0.1458], ["Se", "1a", 0, 0, 0.4757], ["S", "1b", 0.5, 0.5, 0.4882], ["S", "2c", 0.5, 0, 0.8046]]}}, "notes_on_the_results": {"notes": ["Through their 4 O and 4 S, La1 and La2 each share faces with 4 La, edges with 4 La and 4 Cu, and corners with 4 La and 8 Cu. Through its 4 O, 2 Se and 2 S, La3 shares faces with 4 La, edges with 4 La and 4 Cu, and corners with 4 La and 8 Cu. Through its 1 Se and 3 S, Cu shares edges with 4 La and 4 Cu, and corners with 8 La and 4 Cu (Cu–S/Se–Cu 105 to 114°).", "The formation energy is relative to double hcp La, fcc Cu, O₂ molecules, trigonal Se and orthorhombic S₈.", "No moments survive from a start with parallel spins.", "Whether the band gap is direct is left open, since the calculated cell is nearly 2 copies of a smaller one, whose bands it folds together."]}, "run_times": {"relaxation_and_ground_state": ["The learned potential PET-MAD, first guess at the structure, which DFT may not use (16 atoms): 15 s on 4 vCPUs (AMD EPYC).", "r²SCAN single point, 2 runs (16 atoms): 25 s (36 k-points, spin-polarised) and 28 s (150 k-points) on 4 vCPUs (AMD EPYC).", "r²SCAN relaxation (16 atoms, 36 k-points, 6 steps): 29 s on 4 vCPUs (AMD EPYC).", "r²SCAN single point with band energies, 2 runs (16 atoms, 36 k-points): 13 s (bands at 3 k-points) and 31 s (bands at 43 k-points) on 4 vCPUs (AMD EPYC).", "Together these used 9.4 vCPU-minutes."]}}